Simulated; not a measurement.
{"formula": "BaGaH5", "space_group": "P2_1", "property": "lattice thermal conductivity", "of": {"temperature_K": 600}, "method": {"name": "the phonons' Boltzmann equation with three-phonon, four-phonon and isotope scattering, and wave-like tunnelling between branches, on forces from r²SCAN", "program": "The DFT code, phono3py 4.13 and FourPhonon 1.3, with our own scripts for the force constants", "known_error": "In our tests near 300 K, some in PBEsol, crystals that were too anharmonic for this method or had imaginary modes came out at 0.3 to 4 times the measured value."}, "notes": ["The crystal is taken as perfectly ordered, and any mixing of its elements on one kind of site, as in a solid solution, would usually lower the conductivity, and greatly if their masses differ widely.", "Wavevectors q are in the reciprocal axes of the conventional cell.", "The remaining notes are on the crystal's structure and ground state.", "The gap in r²SCAN is typically 20 to 30% too narrow, by our tests."], "caution": "Some of these results are doubtful; see the notes after them.", "structure": {"cell": {"a": 4.991, "b": 4.564, "c": 8.623, "beta": 90.03}, "sites": [["Ba", "2a", 0.2491, 0, 0.3375], ["Ga", "2a", 0.2514, 0.0892, 0.8586], ["H", "2a", -0.0037, 0.9839, 0.7627], ["H", "2a", 0.2477, 0.9724, 0.0283], ["H", "2a", 0.2507, 0.4965, 0.5162], ["H", "2a", 0.2513, 0.4359, 0.8415], ["H", "2a", 0.4894, 0.4842, 0.2333]], "relaxed_in": "r²SCAN", "starting_structure": "a calculated one from the Materials Project"}, "values": {"conductivity_W_per_m_K": null}, "ground_state": {"method": "r²SCAN", "program": "dft", "energy_above_hull_meV_per_atom": 0, "magnetic_order": "none"}, "notes_on_the_results": {"notes": ["The conductivity isn't settled, since in displacements as large as thermal motion's at 600 K the cubic forces are 31.2% of the harmonic ones, and we trust force constants of the lattice at rest only up to 30%. The fitted force constants give no imaginary phonon.", "Its phonons' widths are on average 45.6% of their frequencies, counting none as over 100%, where we trust this perturbation theory only up to 8%. Without four-phonon scattering, whose calculated rates are unsure once they are so high, the mean width would be 9.8%. The solution itself came to 1.11 W/(m K), as a mean over directions. That and the figures below may be far off, and count as no values. In our tests, crystals that were too anharmonic mostly came out at 0.4 to 0.9 times their measured conductivities, but CuI at 4 times. The force constants were fitted to the forces in 142 randomly displaced supercells, with Born charges found by perturbation theory with r²SCAN.", "By direction, the solution came to 1.24 W/(m K) along a, 0.94 along b and 1.14 along c.", "The heat capacity is 2.24 MJ/(m³ K). In displacements as large as classical thermal motion's, the cubic forces are 31% of the harmonic ones. The strongest bonds set that figure, which says little of a loosely held atom. Over all the modes, most of which carry little heat, the phonons' widths are on average 45.6% of their frequencies, and would be 9.8% without four-phonon scattering. Four-phonon collisions make 59% of the scattering of those that carry the heat.", "Half of the heat is carried by phonons below 54 cm⁻¹, and nine tenths below 130, in a spectrum that reaches 2014 and whose widest gap runs from 915 to 1783. Half is carried by free paths of over 1.5 nm, in modes that hold 1.8% of the heat capacity. Half is carried by phonons that are faster than 1.8 km/s, and half by those that live longer than 0.92 ps. These medians follow whichever modes still carry the heat, so more scattering can raise them.", "By frequency, in steps of 100 cm⁻¹ from zero, the shares of the heat are 86, 4, 0, 0, 1, 1, 3 and 2%, with 3% above 800. By branch, counted from the lowest at each wavevector, the first 6 carry 27, 22, 15, 8, 9 and 4%, and the other 36 together 16%.", "These are the 8 modes with the largest shares of the heat on this mesh of 605 wavevectors, each with its number of equivalent wavevectors, its frequency, speed and lifetime, and their joint share: branch 3 at q = (1/11, 0, 0), ×2, 23 cm⁻¹, 3.7 km/s, 4.1 ps, 3.3%; branch 1 at q = (0, 1/11, 0), ×2, 11 cm⁻¹, 1.8 km/s, 11 ps, 2.2%; branch 1 at q = (1/11, 1/11, 0), ×4, 17 cm⁻¹, 2.1 km/s, 4.3 ps, 2.2%; branch 1 at q = (0, 0, 1/5), ×2, 13 cm⁻¹, 1.6 km/s, 9.5 ps, 1.9%; branch 1 at q = (1/11, 0, 0), ×2, 13 cm⁻¹, 2.4 km/s, 4.4 ps, 1.5%; branch 1 at q = (2/11, 1/11, 0), ×4, 29 cm⁻¹, 2.1 km/s, 3.3 ps, 1.4%; branch 1 at q = (1/11, 2/11, 0), ×4, 27 cm⁻¹, 2.0 km/s, 3.7 ps, 1.3%; branch 1 at q = (1/11, 0, −1/5), ×2, 17 cm⁻¹, 1.7 km/s, 6.9 ps, 1.3%. The modes nearest Γ also stand for the longer waves that the mesh misses, so their shares, and those of the lowest frequencies, depend on the mesh. The four-phonon rates are sampled at random, so the lifetime and share of a mode that is scattered mostly that way can be far off.", "It would be 66% higher without four-phonon scattering, the same with one isotope of each element, and the same by relaxation times, which treat every collision as resisting the flow. Tunnelling between modes gives 83% of it, or 0.91 W/(m K), which is left out of the shares of the heat above. In grains of 100 nm, whose walls scatter every phonon, it is 1.10 W/(m K), or 99% as much. That includes 0.91 W/(m K) of tunnelling, which was calculated again with the walls' scattering added to the modes' widths. Of the heat in those grains, tunnelling aside, half is carried below 55 cm⁻¹ and nine tenths below 217, and the lowest three branches carry 63%. With tunnelling, the conductivity within such a grain is 1.23 W/(m K) along a, 0.93 along b and 1.13 along c. Tunnelling isn't calculated again for the mean values without four-phonon scattering and with one isotope of each element, but is held at 0.91 W/(m K).", "By the fitted force constants, the lowest optical mode at Γ is 18 cm⁻¹, moving the atoms mostly along a, with 44% of its kinetic energy on Ga, 39% on Ba and 17% on H; and the lowest mode of the waves that double the cell, at q = (0, 0, 1/2), is 25 cm⁻¹, moving the atoms mostly along b, with 68% of its kinetic energy on Ba and 30% on Ga. Under 40 cm⁻¹ the fit can be off by tens of cm⁻¹, and can hide a weak instability. A mode can be low because its atoms are heavy, so these shares needn't show which atom is held most loosely.", "At 600 K its phonons are strongly damped. Heat then also shifts their frequencies, which is left out, and can change the value by a third or more. The widths and the four-phonon share may be too high, and the conductivity too low, since the crystal has stiff bonds, with phonons up to 2014 cm⁻¹, and where such bonds swing, as in a molecular ion, this method can overstate four-phonon scattering. Hydrogen's zero-point motion is large, and its effect on the force constants is left out. In our test, r²SCAN gave LiH 1.5 times its measured conductivity, and NaH 3 times a pressed pellet's.", "In its harmonic spectrum, by frozen waves, a mode at Γ or on the zone's boundary is too soft, beside the calculation's noise, to be sure of its frequency or that it's real.", "The remaining notes are on the crystal's structure and ground state.", "The crystal's structure is within 0.1 Å of space group Pmn2_1."]}, "run_times": {"this_property": ["Drawing of randomly displaced supercells: 3 s on 4 vCPUs (AMD EPYC).", "r²SCAN single point, 146 runs: from 4 s (56 atoms, 2×2×2 k-mesh) to 20 s (70 atoms, 3×3×3 k-mesh) on 16 vCPUs (AMD EPYC), summing to 19 min.", "r²SCAN DFPT permittivity and Born charges with their ground state (14 atoms, 48 k-points, further k-points of its own for the field's response): 16 s on 16 vCPUs (AMD EPYC).", "phono3py and FourPhonon, phonon Boltzmann transport with three-phonon scattering and randomly sampled four-phonon processes, after a fit of force constants to given forces (14 atoms, 605 three-phonon q-points): 8.4 min on 16 vCPUs (AMD EPYC).", "Together these used 7.5 vCPU-hours."]}}